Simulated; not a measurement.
{"formula": "Pt6CuSn", "space_group": "P4/mmm", "property": "plasma frequency and Fermi velocity", "method": {"name": "r²SCAN", "program": "The DFT code and BoltzTraP2 26.3.1", "known_error": "In our tests on 28 metals, its plasma frequencies missed the measured ones by 13% in the median and were mostly too high, most of all in the magnets Fe and FeSn, at 1.7 and 2.6 times the measured."}, "notes": ["BoltzTraP2 interpolated the bands from 405 irreducible k-points. The sums over the Fermi surface are at 300 K, without spin–orbit coupling. The plasma frequency is Drude's, unscreened. All electrons are taken to have one mean free path λ, which isn't calculated. Correlations that make electrons heavier are left out."], "values": {"plasma_frequency_eV": 4.86, "rms_fermi_velocity_1e5_m_per_s": 3.76, "resistivity_times_mean_free_path_1e-16_ohm_m2": 8.54, "lowest_plasma_frequency_eV": 4.82, "highest_plasma_frequency_eV": 4.88, "resistivity_times_mean_free_path_along_best_axis_1e-16_ohm_m2": 8.49, "resistivity_times_mean_free_path_along_worst_axis_1e-16_ohm_m2": 8.65}, "structure": {"cell": {"a": 3.952, "c": 7.872}, "sites": [["Pt", "1a", 0, 0, 0], ["Pt", "1b", 0, 0, 0.5], ["Pt", "4i", 0, 0.5, 0.2396], ["Cu", "1c", 0.5, 0.5, 0], ["Sn", "1d", 0.5, 0.5, 0.5]], "relaxed_in": "r²SCAN", "starting_structure": "a calculated one from the Alexandria database"}, "ground_state": {"method": "r²SCAN", "program": "dft", "energy_above_hull_meV_per_atom": 37, "magnetic_order": "none"}, "notes_on_the_results": {"notes": ["The plasma frequency is 4.88 eV in the ab plane and 4.82 along c, with a root mean square of 4.86. On their own k-mesh, these sums have 0.99 states per eV and atom at the Fermi level.", "The resistivity times λ is 8.49 × 10⁻¹⁶ Ω m² in the ab plane and 8.65 along c, with a harmonic mean of 8.54."]}, "run_times": {"this_property": ["r²SCAN single point with band energies, 2 runs (8 atoms, 384 k-points): 26 s (bands at 72 k-points) and 32 s (bands at 168 k-points) on 4 vCPUs (Intel Xeon).", "r²SCAN single point with band energies, 3 runs (8 atoms, 384 k-points): from 7 s to 16 s (both of those: bands at 320 k-points) on 16 vCPUs, summing to 32 s.", "BoltzTraP2, band interpolation and Boltzmann transport, 3 runs (8 atoms, 8 bands): from 5 s (72 irreducible k-points) to 6 s (405 irreducible k-points) on 4 vCPUs (Intel Xeon), summing to 17 s.", "Together these used 14 vCPU-minutes."]}}